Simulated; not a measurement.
{"formula": "NaAgOsCl6", "space_group": "P-31c", "property": "Bader charges", "method": {"name": "r²SCAN, with Bader's analysis of the density", "program": "our DFT code", "known_error": "In our tests on over 100 crystals, our DFT code's and VASP's mean charges of an element differed by 0.01 e in the median, and by about 0.3 e at most, in perchlorates, where our DFT code's match a calculation with all the electrons."}, "notes": ["A Bader charge is not an oxidation state: in a salt it's usually smaller, and in an alloy it also counts how the atoms share the space.", "Our own script averages the atoms' charges, and gives any maximum of the density on a bond between two like atoms of a non-metal or metalloid to those atoms.", "The values leave out spin–orbit coupling.", "The remaining notes are on the crystal's structure and ground state.", "The magnetic orders were compared without spin–orbit coupling, which is strong on Os, and can change which is lowest.", "r²SCAN can choose the wrong magnetic order, or give one to a crystal that really has none."], "caution": "The crystal's structure or ground state is in some doubt; see the notes after the results.", "structure": {"cell": {"a": 6.58, "c": 11.357}, "sites": [["Na", "2c", "1/3", "2/3", 0.25], ["Ag", "2b", 0, 0, 0], ["Os", "2d", "2/3", "1/3", 0.25], ["Cl", "12i", 0.0438, 0.3756, 0.6296]], "relaxed_in": "r²SCAN", "starting_structure": "a calculated one from the Alexandria database"}, "values": {"mean_charges_e": {"Na": 0.88, "Ag": 0.69, "Os": 1.5, "Cl": -0.51}, "mean_basin_volumes_Å3": {"Na": 8.8, "Ag": 20.3, "Os": 14.0, "Cl": 28.2}}, "ground_state": {"method": "r²SCAN", "program": "our DFT code", "energy_above_hull_meV_per_atom": 24, "magnetic_order": "antiferromagnetic"}, "notes_on_the_results": {"notes": ["The remaining notes are on the crystal's structure and ground state.", "A distortion to a lower symmetry strains the crystal by up to 0.6% and shifts atoms by up to 0.04 Å, which is averaged out in the structure that is given.", "Without a U, the gap in r²SCAN of a compound with moments on an open d shell can be several times too narrow."]}, "run_times": {"this_property": ["Our DFT code, r²SCAN single point with Bader charges (36 atoms, 54 k-points, spin-polarised): 4.7 min on 16 vCPUs (Intel Xeon)."]}}